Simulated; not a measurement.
{"formula": "C18H12CuN6S4", "space_group": "P-1", "property": "band gap", "method": {"name": "HSE06, without phonons or spin–orbit coupling", "program": "dft", "known_error": "In our tests on 44 magnetic insulators of 3d metals, HSE06 missed the measured gap, mostly an edge of absorption, by 0.7 eV on average, and was usually too wide."}, "notes": ["The least direct gap is taken within one spin.", "HSE06's band edges were sought on its k-mesh, at points where the ground state's bands lie at or near their edges, and where its own levels pointed to a narrower gap. So a place that symmetry doesn't fix is usually taken from those bands, and is only rough.", "Coordinates of k are in the reciprocal axes of the conventional cell.", "The remaining notes are on the crystal's structure and ground state.", "r²SCAN+rVV10 can choose the wrong magnetic order, or give one to a crystal that really has none."], "caution": "The crystal's structure or ground state is in some doubt; see the notes after the results.", "structure": {"cell": {"a": 7.424, "b": 8.954, "c": 9.211, "alpha": 115.76, "beta": 95.1, "gamma": 108.2}, "sites": [["Cu", "1a", 0, 0, 0], ["C", "2i", 0.1551, 0.4848, 0.27], ["C", "2i", 0.1741, 0.7729, 0.4631], ["C", "2i", 0.2223, 0.4592, 0.3983], ["C", "2i", 0.2428, 0.7534, 0.5951], ["C", "2i", 0.263, 0.1911, 0.8342], ["C", "2i", 0.2669, 0.5949, 0.562], ["C", "2i", 0.3227, 0.2566, 0.7249], ["C", "2i", 0.3988, 0.2057, 0.9576], ["C", "2i", 0.3991, 0.6982, 0.0147], ["N", "2i", 0.1328, 0.6391, 0.3063], ["N", "2i", 0.2331, 0.6153, 0.989], ["N", "2i", 0.3646, 0.3025, 0.6281], ["H", "2i", 0.0829, 0.6554, 0.2091], ["H", "2i", 0.117, 0.3877, 0.1385], ["H", "2i", 0.1488, 0.8899, 0.4753], ["H", "2i", 0.2412, 0.3355, 0.3705], ["H", "2i", 0.2762, 0.8602, 0.7219], ["H", "2i", 0.3212, 0.576, 0.6632], ["S", "2i", 0.0129, 0.0826, 0.7992], ["S", "2i", 0.3307, 0.1092, 0.081]], "relaxed_in": "r²SCAN+rVV10", "starting_structure": "a measured one from the Crystallography Open Database"}, "values": {"band_gap_eV": 1.94, "gap_type": "between opposite spins", "valence_top_at": "zone-boundary point k = (0.5, 0, −0.5)", "conduction_bottom_at": "zone-boundary point k = (0, 0.5, 0)", "least_direct_gap_eV": 2.05, "least_direct_gap_at": "near k = (0.21, −0.6, 0.12)", "sizes_of_the_largest_moments_within_atomic_spheres_μB": {"Cu": 0.47}}, "ground_state": {"method": "r²SCAN+rVV10", "program": "dft", "energy_above_hull_meV_per_atom": 289, "band_gap_eV": 0.81, "magnetic_order": "ferromagnetic", "kind_of_order_is_decided_in_this_method": false}, "notes_on_the_results": {"notes": ["The valence top is in the majority spin, and the conduction bottom in the other.", "The remaining notes are on the crystal's structure and ground state.", "The magnetic order is undecided, since the lowest states are too close to rank with confidence. The spins lie 7.4 Å or more apart and hardly couple, so they would be paramagnetic at all but the lowest temperatures."]}, "run_times": {"this_property": ["HSE06 single point with band energies (41 atoms, 3×3×3 k-mesh, bands at 9 k-points, spin-polarised): 48 s on 32 vCPUs (AMD EPYC)."]}}